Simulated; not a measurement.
{"formula": "Ta3V2Mo", "space_group": "Cmmm", "property": "electric field gradients and quadrupole couplings", "method": {"name": "r²SCAN", "program": "dft", "known_error": "In our tests on 74 crystals, none a known magnet or with a U, 83 quadrupole couplings lay typically 10% from the measured ones, but small ones can be far off, and in four salts with nearly degenerate d orbitals Fe's Mössbauer splittings were mostly 1.6 to 3 times too large."}, "notes": ["The gradients are for atoms at rest. Vzz is the tensor's principal value of largest size. A coupling is the size of eQVzz/h, for the isotope's tabulated quadrupole moment Q (Stone, IAEA, INDC(NDS)-0833, 2021). A site's number counts its element's sites in the structure's order.", "Spin–orbit coupling is left out, which can move the gradients at and beside Ta. In our tests it moved some heavy elements' by next to nothing, and Bi's in Bi₂Se₃ by over half.", "The remaining notes are on the crystal's structure and ground state.", "r²SCAN can give a metal moments that are too large, or that the real one lacks, and can choose the wrong order.", "r²SCAN's large moments on V made several metals' volumes over 5% too large in our tests."], "caution": "Some of these results are doubtful; see the notes after them.", "values": {"sites": {"Ta1": {"Vzz_1e21_V_per_m2": 7.55, "asymmetry": 0.47, "isotope": "181Ta", "quadrupole_coupling_size_MHz": 578, "highest_NQR_line_MHz": 121}, "Ta2": {"Vzz_1e21_V_per_m2": -2.89, "asymmetry": 0.6, "isotope": "181Ta", "quadrupole_coupling_size_MHz": 222, "highest_NQR_line_MHz": 45.8}, "V1": {"Vzz_1e21_V_per_m2": -0.39, "asymmetry": 0.37, "Vzz_axis": "along a", "isotope": "51V", "quadrupole_coupling_size_MHz": 0.49, "highest_NQR_line_MHz": 0.103}, "V2": {"Vzz_1e21_V_per_m2": -0.19, "asymmetry": 0.74, "Vzz_axis": "along a", "isotope": "51V", "quadrupole_coupling_size_MHz": 0.238, "highest_NQR_line_MHz": 0.048}, "V3": {"Vzz_1e21_V_per_m2": -0.29, "asymmetry": 0.81, "Vzz_axis": "towards a neighbouring Ta", "isotope": "51V", "quadrupole_coupling_size_MHz": 0.368, "highest_NQR_line_MHz": 0.073}, "Mo": {"Vzz_1e21_V_per_m2": 1.56, "asymmetry": 0.52, "isotope": "95Mo", "quadrupole_coupling_size_MHz": 0.828, "highest_NQR_line_MHz": 0.237}}}, "structure": {"cell": {"a": 4.508, "b": 13.574, "c": 6.387}, "sites": [["Ta", "4k", 0, 0, 0.2508], ["Ta", "8n", 0, 0.332, 0.2507], ["V", "2b", 0.5, 0, 0], ["V", "2c", 0.5, 0, 0.5], ["V", "4i", 0, 0.1674, 0], ["Mo", "4j", 0, 0.164, 0.5]], "relaxed_in": "r²SCAN", "starting_structure": "a calculated one from the Alexandria database"}, "ground_state": {"method": "r²SCAN", "program": "dft", "energy_above_hull_meV_per_atom": 72, "magnetic_order": "antiferromagnetic"}, "notes_on_the_results": {"notes": ["At V2, a coarser mesh of k-points changes the gradient by 16%.", "At V3, a coarser mesh of k-points changes the gradient by 6%.", "By Löwdin's projections, V1's d orbitals hold 3.89 electrons, and dxy + dx²−y² − (dxz + dyz)/2 − dz² is 0.00, with z along the axis of Vzz; V2's d orbitals hold 3.89 electrons, and dxy + dx²−y² − (dxz + dyz)/2 − dz² is −0.01, with z along the axis of Vzz; V3's d orbitals hold 3.92 electrons, and dxy + dx²−y² − (dxz + dyz)/2 − dz² is −0.01, with z along the axis of Vzz. These counts move charge from anions to cations, so they compare only between sites with like neighbours, and to about 0.03 electron. A positive imbalance makes Vzz more positive, but uneven p orbitals, which aren't counted, often outweigh it.", "At Ta1, Ta2 and Mo, a coarser mesh of k-points may change the gradient by up to a quarter, or by 0.04 × 10²¹ V/m² where it is small.", "The gradients are those of the magnetic state, whose order, uneven filling of the orbitals or slight distortion can give a site a gradient or an asymmetry that the structure's symmetry forbids. Where it makes a site's atoms differ, the largest is given. Vzz runs from +3.97 to +7.55 at Ta1 and from −2.89 to −1.99 at Ta2. An NQR line leaves out the hyperfine field of that order, which would split it.", "Where the asymmetry is near 1, Vzz's sign and axis say little."]}, "run_times": {"this_property": ["r²SCAN single point with electric field gradients, 2 runs (24 atoms, spin-polarised): 2.4 min (288 k-points) and 3.5 min (576 k-points) on 16 vCPUs (AMD EPYC).", "r²SCAN single point (24 atoms, 288 k-points, spin-polarised): 2.6 min on 16 vCPUs (AMD EPYC).", "Together these used 2.3 vCPU-hours."]}}